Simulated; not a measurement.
{"formula": "CsSbF4", "space_group": "Pbam", "property": "point defect", "of": {"defect": "Cs vacancy", "site": ["Cs", "4g", 0.0914, 0.1155, 0]}, "method": {"name": "r²SCAN supercell at one k-point, searched from several starting structures in PBEsol, corrected for its size, and set against HSE06's band edges", "program": "VASP 6.6.1, with our DFT code for the band edges and the permittivity, and pydefect 0.10.1 for the correction"}, "notes": ["The band edges are HSE06's, by our DFT code, 5.8 eV apart. Aligned by the mean electrostatic potential, HSE06's valence-band top lies 0.54 eV below r²SCAN's, and its conduction-band bottom 0.23 eV above r²SCAN's, whose gap is 5.07 eV with the supercell's settings. These values leave out spin–orbit coupling, which narrows the ground state's gap by 0.06 eV. Unless it is said below, a deep level stays put while those edges move, so its depth changes by that edge's shift.", "The remaining notes are on the crystal's structure and ground state.", "The gap of a halide in r²SCAN is typically 25 to 35% too narrow, by our tests."], "caution": "Some of these results are doubtful; see the notes after them.", "structure": {"cell": {"a": 9.619, "b": 15.702, "c": 6.342}, "sites": [["Cs", "4g", 0.0914, 0.1155, 0], ["Cs", "4h", 0.1384, 0.7624, 0.5], ["Sb", "4g", 0.0292, 0.3712, 0], ["Sb", "4h", 0.2129, 0.499, 0.5], ["F", "4g", 0.112, 0.7182, 0], ["F", "4h", 0.1627, 0.0966, 0.5], ["F", "8i", 0.1106, 0.2949, 0.2236], ["F", "8i", 0.1237, 0.5857, 0.2442], ["F", "8i", 0.1596, 0.9524, 0.2796]], "relaxed_in": "r²SCAN", "starting_structure": "a measured one from the Crystallography Open Database"}, "values": {"stable_charges": null, "transition_levels": null, "formation_energy_with_fermi_level_at_valence_band_top_eV": null, "formation_energy_with_fermi_level_in_mid_gap_eV": null}, "ground_state": {"method": "r²SCAN", "program": "our DFT code", "energy_above_hull_meV_per_atom": 0, "magnetic_order": "none"}, "notes_on_the_results": {"notes": ["Charges from +1 to −1 were calculated, in a supercell of 96 atoms whose images lie 11.5 Å apart. There, at one mean-value k-point, away from Γ, VASP relaxed eight defect structures with PBEsol, and then, with r²SCAN, the best at each charge that the defect held. A relaxation stops, often at its first step in the second functional, once it is predicted to gain under 4 meV more in the first or 8 meV in the second, and that gain is counted. One that runs out of steps may have up to 50 meV left. The size correction (after Kumagai and Oba) uses a static permittivity of 7.0 to 15.1 by axis. Of two sites it is on the one that is lowest at a charge of −1, by 0.12 eV in PBEsol. Its other charges were started only there, and on another site its levels may differ.", "The defect's levels aren't settled, since at a charge of +1 a run didn't finish or didn't settle.", "The study goes on without counting those runs of the defect, so none of the numbers below is settled. As the Fermi level rises through the gap, the defect's charge goes from 0 to −1. (0/−1) lies 2.12 eV above the valence-band top and 3.72 eV below the conduction-band bottom: its hole traps itself on a single Sb (one with 5 F neighbours). That comes from the closed shell's own orbital, counted from the band edge, which avoids the self-interaction that spreads such a carrier. This level moves with that edge, so HSE06's shift is no part of its depth. In our tests a carrier that spreads this far over its neighbours came out 0.2 to 0.3 eV too deep in a cell of the usual size. A missing state could only deepen the acceptor level.", "At a charge of −1, its 12 nearest F (at first 3.16 to 3.28 Å away) move about 0.1 Å outwards. At a charge of 0 the defect has the trapped hole. 42% of its orbital is on one Sb, with 51% in all on four F nearby. The Sb's 5 bonds to F, of 1.94 to 2.30 Å, shorten by between 0.04 and 0.30 Å. Two other bonds of 2.21 to 2.23 Å, each between one F and one Sb, lengthen by 0.40 Å.", "Formation energy, not settled: 0.37 eV with the Fermi level in mid-gap (1.17 eV at the valence-band top and −2.55 eV at the conduction-band bottom), under the conditions of growth that favour the defect most, with a chemical potential, counted from the element at 0 K, of −3.39 eV for Cs, in equilibrium with solid CsSb₂F₇ from the Materials Project and solid CsSbF₆ from the Materials Project. Under the conditions that favour it least, it costs 0.57 eV more. Where the energy is below zero, the defect would form until it had moved the Fermi level.", "At a charge of 0 the defect can capture an electron from the conduction-band bottom, which frees 3.72 eV. Its luminescence isn't settled, since its levels aren't, so these numbers are only for information. The atoms then move, by 5.5 amu^½ Å in mass-weighted distance, and give 1.72 eV to phonons, so the emission peaks at 1.99 eV. Of that relaxation, 0.41 eV is the correction for the cell's size, mostly for the ions' polarisation beyond it. The motion and its forces are only those within the cell. By the forces that set off that motion, the phonons' mean energy is 52 meV, and so the Huang–Rhys factor is 33. That makes the band 0.71 eV wide at half its height in the cold, and 0.81 eV at 300 K. The two states' parabolas cross 0.58 eV up, which is the classical barrier to capture without light. Any error in HSE06's gap passes into these energies.", "At a charge of +1 at least one starting structure didn't settle, or rearranged the whole cell, and is left out."], "on_the_method": {"known_error": "This sort of defect wasn't checked systematically, but donors' levels deeper than 0.1 eV were 0.4 eV from measured ones on average, and anion vacancies' 0.6 eV; formation energies were 0.5 eV off for Schottky and Frenkel pairs, nearly all in halides, and a like calculation of neutral oxygen vacancies was 0.8 eV off."}}, "run_times": {"this_property": ["Our DFT code, r²SCAN single point (48 atoms, 12 k-points): 34 s on 4 vCPUs (Intel Xeon).", "Our DFT code, HSE06 single point with band energies (48 atoms, 6 k-points, bands at 3 k-points): 5.5 min on 32 vCPUs (Intel Xeon).", "Our DFT code, r²SCAN single point with band energies (48 atoms, 30 k-points, bands at 4 k-points): 24 s on 16 vCPUs (Intel Xeon).", "Our DFT code, r²SCAN DFPT Γ-point phonons, permittivity and Born charges with their ground state (48 atoms, 12 k-points, further k-points of its own for the field's response): 5.9 min on 16 vCPUs (Intel Xeon).", "pydefect, finite-size charge corrections, 15 runs: 2 to 4 s each on 4 vCPUs, summing to 42 s.", "Its runs, timed or not, include those on the perfect crystal, and any on an element, but not those behind its hull of competing phases."]}}